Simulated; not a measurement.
{"formula": "Sr2IrSi2", "space_group": "C2/m", "property": "electric field gradients and quadrupole couplings", "method": {"name": "r²SCAN", "program": "dft", "known_error": "These runs use's own PAW data, which differ from the ground state's."}, "notes": ["The gradients are for atoms at rest. Vzz is the tensor's principal value of largest size. A coupling is the size of eQVzz/h, for the isotope's tabulated quadrupole moment Q (Stone, IAEA, INDC(NDS)-0833, 2021). A site's number counts its element's sites in the structure's order.", "Spin–orbit coupling is left out, which can move the gradients at and beside Ir. In our tests it moved some heavy elements' by next to nothing, and Bi's in Bi₂Se₃ by over half."], "caution": "Some of these results are doubtful; see the notes after them.", "values": {"sites": {"Sr1": {"Vzz_1e21_V_per_m2": 3.74, "asymmetry": 0.66, "isotope": "87Sr", "quadrupole_coupling_size_MHz": 27.6, "highest_NQR_line_MHz": 4.42}, "Sr2": {"Vzz_1e21_V_per_m2": -3.79, "asymmetry": 0.6, "isotope": "87Sr", "quadrupole_coupling_size_MHz": 28.0, "highest_NQR_line_MHz": 4.52}, "Ir": {"Vzz_1e21_V_per_m2": -9.2, "asymmetry": 0.86, "Vzz_axis": "at 90° to its shortest bond (to Si)", "isotope": "191Ir", "quadrupole_coupling_size_MHz": 182, "highest_NQR_line_MHz": 101}, "Si1": {"Vzz_1e21_V_per_m2": 3.66, "asymmetry": 0.43}, "Si2": {"Vzz_1e21_V_per_m2": 2.7, "asymmetry": 0.68}}}, "structure": {"cell": {"a": 12.131, "b": 4.332, "c": 10.649, "beta": 121.36}, "sites": [["Sr", "4i", 0.0089, 0, 0.1696], ["Sr", "4i", 0.1812, 0, 0.6008], ["Ir", "4i", 0.2835, 0, 0.1277], ["Si", "4i", 0.3192, 0, 0.9295], ["Si", "4i", 0.5096, 0, 0.6272]], "relaxed_in": "r²SCAN", "starting_structure": "a guess, made by putting other elements into a known structure and scaling its cell"}, "ground_state": {"method": "r²SCAN", "program": "dft", "energy_above_hull_meV_per_atom": 91, "magnetic_order": "none"}, "notes_on_the_results": {"notes": ["By Löwdin's projections in the DFT code, Ir's d orbitals hold 8.09 electrons, and dxy + dx²−y² − (dxz + dyz)/2 − dz² is −0.15, with z along the axis of Vzz. These counts move charge from anions to cations, so they compare only between sites with like neighbours, and to about 0.03 electron. A positive imbalance makes Vzz more positive, but uneven p orbitals, which aren't counted, often outweigh it.", "The gradient at Ir is less sure than the known error says.", "At Sr1, Sr2, Si1 and Si2, a coarser mesh of k-points may change the gradient by up to a quarter, or by 0.04 × 10²¹ V/m² where it is small.", "Where the asymmetry is near 1, Vzz's sign and axis say little."]}, "run_times": {"this_property": ["r²SCAN single point with electric field gradients (10 atoms, 1,760 k-points): 64 s on 16 vCPUs (Intel Xeon).", "r²SCAN single point with electric field gradients on a coarser k-mesh as a check (10 atoms, 810 k-points): 77 s on 4 vCPUs (Intel Xeon).", "r²SCAN single point (10 atoms, 400 k-points): 11 s on 16 vCPUs (AMD EPYC).", "Together these used 25 vCPU-minutes."]}}